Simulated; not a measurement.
{"formula": "Ba2Ce3Se8", "space_group": "C2/m", "property": "Bader charges", "method": {"name": "r²SCAN+rVV10, with Bader's analysis of the density", "program": "our DFT code", "known_error": "In our tests on over 100 crystals, our DFT code's and VASP's mean charges of an element differed by 0.01 e in the median, and by about 0.3 e at most, in perchlorates, where our DFT code's match a calculation with all the electrons."}, "notes": ["Sites are numbered by element in the order of the structure's list, and are given only where an element's atoms differ by 0.05 e or more.", "A Bader charge is not an oxidation state: in a salt it's usually smaller, and in an alloy it also counts how the atoms share the space.", "Our own script averages the atoms' charges, and gives any maximum of the density on a bond between two like atoms of a non-metal or metalloid to those atoms.", "The remaining notes are on the crystal's structure and ground state.", "r²SCAN leaves the 4f electron of trivalent Ce at the Fermi level, which can make an insulator a metal. A partly filled 4f shell has several states in r²SCAN, and a calculation can end in one that is up to 0.1 eV per atom above the lowest."], "caution": "The crystal's structure or ground state is in some doubt; see the notes after the results.", "structure": {"cell": {"a": 15.254, "b": 8.614, "c": 7.304, "beta": 109.59}, "sites": [["Ba", "4i", 0.273, 0, 0.8377], ["Ce", "2a", 0, 0, 0], ["Ce", "4h", 0, 0.2576, 0.5], ["Se", "4i", 0.1048, 0, 0.408], ["Se", "4i", 0.3831, 0, 0.5274], ["Se", "8j", 0.1095, 0.2246, 0.8974]], "relaxed_in": "r²SCAN+rVV10", "starting_structure": "a calculated one from the Alexandria database"}, "values": {"mean_charges_e": {"Ba": 1.5, "Ce": 1.86, "Se": -1.07}, "charges_of_unlike_sites_e": {"Se1": -1.06, "Se2": -1.03, "Se3": -1.1}, "mean_basin_volumes_Å3": {"Ba": 30.0, "Ce": 19.7, "Se": 40.8}}, "ground_state": {"method": "r²SCAN+rVV10", "program": "our DFT code", "energy_above_hull_meV_per_atom": 114, "magnetic_order": "none"}, "notes_on_the_results": {"notes": ["The remaining notes are on the crystal's structure and ground state.", "At its size, the gap in r²SCAN+rVV10 is typically 20 to 40% too narrow, by our tests, and can be under half the real one.", "Its Ce comes out tetravalent, with no moment, which is doubtful in a compound without N, O, F or Cl: in our tests Ce was trivalent in all 30 such compounds that had a gap and a measured structure, though most of their formulas ask for that. So the real crystal, if it exists, may have moments on Ce, and then a narrower gap or none, whatever the method's usual error."]}, "run_times": {"this_property": ["Our DFT code, r²SCAN+rVV10 single point with Bader charges (13 atoms, 100 k-points): 80 s on 16 vCPUs (Intel Xeon)."]}}